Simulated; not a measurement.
{"formula": "Sc2InAl2", "space_group": "Cmmm", "property": "optical response and colour of a metal", "method": {"name": "r²SCAN", "program": "dft", "known_error": "In our tests on 21 metals, its reflectance near 633 nm missed the measured one by 4 percentage points in the median, but by 19 to 28 in copper, TiN and AuAl₂, and in an earlier test by 38 in VN."}, "notes": ["The spectrum is that of independent particles, without local fields or spin–orbit coupling. The free electrons' damping isn't calculated, but taken as 0.1 eV. The transitions between bands are smeared by 0.1 eV, and their lifetimes, which would smooth peaks and dips, are left out.", "A reflectance is a flat surface's at normal incidence, and the colour is that of its mirror reflection in daylight. They and ε are means over polarisations. The film is free-standing and has that mean ε, and the sunlight is AM1.5G. The sphere is far smaller than the wavelength, and a value for a range is a mean over photon energy. The dip is the lowest clear local minimum from 390 to 750 nm, and its place is only rough.", "The lowest plasmon is taken as the first energy at which ε₁ rises through zero with an ε₂ under 2, or under 5 if that zero is sharp. The strongest peak of energy loss can lie far higher. Over 8 eV ε₁ often grazes zero, so the plasmon can be many eV wide, and another zero could have counted. Its energy hasn't been tested against measurement."], "values": {"unscreened_plasma_energy_of_free_electrons_eV": 3.72, "least_unscreened_plasma_energy_over_polarisations_eV": 3.19, "polarisation_of_plasmon_and_onset": "along c", "lowest_plasmon_eV": 14.08, "interband_onset_eV": null, "reflectance_percent": {"450 nm": 48, "550 nm": 52, "633 nm": 53, "650 nm": 54}, "permittivity_at_633_nm": {"ε1": 2.0, "ε2": 21}, "dip_in_reflectance": {"wavelength_nm": 460, "reflectance_percent": 48}, "interband_ε2": {"0.5 eV": 39, "0.75 eV": 25, "1 eV": 23, "1.25 eV": 24, "1.5 eV": 24, "2 eV": 21, "3 eV": 17, "5 eV": 11}, "colour_CIELAB": {"L*": 77, "a*": 1, "b*": 4, "C*": 4}, "sunlight_absorbed_by_an_opaque_piece_percent": 46, "daylight_through_a_10_nm_film_percent": 23, "width_of_hyperbolic_range_eV": 0.0, "absorption_of_a_small_sphere_in_water_um2_per_um3": {"400 to 700 nm": 14, "700 to 1350 nm": 5.2}, "mean_interband_ε2_from_800_to_2500_nm": 26}, "structure": {"cell": {"a": 4.411, "b": 14.083, "c": 3.196}, "sites": [["Sc", "4i", 0, 0.1196, 0], ["In", "2c", 0.5, 0, 0.5], ["Al", "4j", 0, 0.298, 0.5]], "relaxed_in": "r²SCAN", "starting_structure": "a calculated one from the Alexandria database"}, "ground_state": {"method": "r²SCAN", "program": "dft", "energy_above_hull_meV_per_atom": 15, "magnetic_order": "none"}, "notes_on_the_results": {"notes": ["The free electrons' plasma energy is 3.72 eV (3.6 along a, 3.2 along b and 4.3 along c). The plasmon is given for light polarised along c, where the crystal conducts best. That polarisation's ε₁ first rises through zero at 0.95 eV, but with an ε₂ of 20 that is too damped to count as a plasmon. The lowest zero that is sharp, or has little loss, is the plasmon at 14.08 eV.", "For light polarised along c, the ε₂ of the transitions between bands is already over 1 at 0.3 eV, the lowest energy that is looked at, so no onset is given. A clear window, in which it stays under 1 just above the plasmon, is looked for only where the plasmon lies under 5 eV.", "At 633 nm, depending on the polarisation, it reflects 53% along a, 57% along b and 50% along c, a contrast of 7 points.", "The absorption of a small sphere of it in water has no strong, clear peak between 0.5 and 5 eV, but rises to 49 μm² per μm³ by 5 eV. The sphere's plasmon needs ε₁ near −3.5 and a small ε₂.", "From 2.67 eV to 3.62 eV, ε₁ is negative for one polarisation and positive for another, and that is the widest of several such stretches. But to count as hyperbolic it has to be larger in size than ε₂ in both, and no such range is 0.05 eV wide. Within that stretch it comes nearest at 3.20 eV, where ε is 0.43 + 15i along a, 3.1 + 16i along b and −4.1 + 15i along c."]}, "run_times": {"this_property": ["r²SCAN single point with independent-particle optics (5 atoms, 560 k-points, 40 empty bands, k·p interpolation between the k-points): 16 min on 4 vCPUs (AMD EPYC)."]}}